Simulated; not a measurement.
{"formula": "Ag2GeO4", "space_group": "Fddd", "property": "Bader charges", "method": {"name": "r²SCAN, with Bader's analysis of the density", "program": "our DFT code", "known_error": "In our tests on over 100 crystals, our DFT code's and VASP's mean charges of an element differed by 0.01 e in the median, and by about 0.3 e at most, in perchlorates, where our DFT code's match a calculation with all the electrons."}, "notes": ["A Bader charge is not an oxidation state: in a salt it's usually smaller, and in an alloy it also counts how the atoms share the space.", "Our own script averages the atoms' charges, and gives any maximum of the density on a bond between two like atoms of a non-metal or metalloid to those atoms.", "The remaining notes are on the crystal's structure and ground state.", "r²SCAN can choose the wrong magnetic order, or give one to a crystal that really has none."], "caution": "The crystal's structure or ground state is in some doubt; see the notes after the results.", "values": {"mean_charges_e": {"Ag": 1.03, "Ge": 2.4, "O": -1.11}, "mean_basin_volumes_Å3": {"Ag": 15.6, "Ge": 8.1, "O": 12.8}}, "structure": {"origin_choice": 2, "cell": {"a": 5.96, "b": 10.215, "c": 11.93}, "sites": [["Ag", "16f", 0.125, 0.4713, 0.125], ["Ge", "8a", 0.125, 0.125, 0.125], ["O", "32h", 0.0436, 0.266, 0.4531]], "relaxed_in": "r²SCAN", "starting_structure": "a calculated one from the Alexandria database"}, "ground_state": {"method": "r²SCAN", "program": "our DFT code", "energy_above_hull_meV_per_atom": 75, "magnetic_order": "antiferromagnetic"}, "notes_on_the_results": {"notes": ["The remaining notes are on the crystal's structure and ground state.", "Without a U, the gap in r²SCAN of a compound with moments on an open d shell can be several times too narrow."]}, "run_times": {"this_property": ["Our DFT code, r²SCAN single point with Bader charges (14 atoms, 240 k-points, spin-polarised): 29 s on 16 vCPUs (AMD EPYC)."]}}